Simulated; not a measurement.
{"material": "amorphous Be₀.₉Ti₀.₁O₀.₉₄N₀.₁ on GaN", "family": "amorphous insulators on GaN and silicon carbide", "design": {"channel": "GaN", "host": "Be", "guest": "Ti", "share": 0.1, "nitrogen": 0.1}, "what": "one periodic stack of amorphous Be₀.₉Ti₀.₁O₀.₉₄N₀.₁ and GaN(0001), with two interfaces", "formula": "Be63Ga120Ti7H18N128O74", "method": "Quenched from the melt with the learned potential PET-MAD, and partly relaxed in r²SCAN with the channel's inner planes held. The barriers use this stack's line-up, HSE06 edges for the channel, and dielectric-dependent PBE0 edges for the vibrating glass. The channel is two mirrored halves, whose backs are capped with hydrogen and face each other across a gap.", "check_against_measurements": {"summary": "Barriers for holes were compared with 18 photoemission values from three groups, mostly of simple oxides on GaN. A change of insulator within one group's values was 0.63 eV off, against 1.03 eV for predicting no change, but among the metal oxides alone it was hardly better than predicting no change. Barriers for electrons failed the same check (1.6 eV off, no better than no change), and oxynitrides, the interface's own dipole and the other properties are unchecked.", "properties": {"barrier for holes": {"bar": "missed, with an error in a change of 0.63 eV, where 0.5 was allowed and predicting no change gives 1.03", "least_change_taken_as_resolved": "0.65 eV"}}, "failed": {"barrier for electrons": "an error in a change of 1.63 eV, against a bar of 0.50 and 1.60 for predicting no change"}}, "known_limit": "Against 12 measured cases on GaN and SiC, ten of this method's conduction edges were within about 0.8 eV, as often high as low. MgO's was about 3 eV too low, and that of an oxide of Al and Ti 1.5 eV too high. So a change in the barrier for electrons between insulators was no better than predicting none.", "caveats": ["By our own rule, a cell is partly crystallised if its cations' strongest Bragg peak is over half a perfect crystal's. Glassy ones have 0.15 to 0.4 of it, and some lie between.", "The hybrid's gaps of these glasses can miss those of real films by about 2 eV either way. Silica's is 9.9 eV against a measured 8.9 (Afanas'ev and Stesmans, 2000), and MgO's barriers on GaN are 2.3 eV for holes and 0.1 for electrons, against a measured 1.2 and 2.8 (Supardan and colleagues, 2019)."], "quench_ps": 14.7, "partly_crystallised": false, "strongest_bragg_peak_of_the_cations": 0.19, "barriers_ev": {"electrons": 2.008, "holes": 0.954}, "r2scan_gap_at_one_k_point_ev": 1.348, "largest_force_left_ev_angstrom": 0.067, "structure_from_learned_potential": {"lattice_angstrom": [[9.567, 5.524, 0.0], [-9.567, 5.524, 0.0], [0.0, 0.0, 43.96]], "sites_fractional": [["Ga", 0.9992, 0.5059, 0.6404], ["Ga", 0.1614, 0.829, 0.6344], ["Ga", 0.9961, 0.9939, 0.6391], ["Ga", 0.1761, 0.3355, 0.6378], ["Ga", 0.3274, 0.6674, 0.6402], ["Ga", 0.3275, 0.1619, 0.6387], ["Ga", 0.5059, 0.4993, 0.6362], ["Ga", 0.6565, 0.833, 0.6389], ["Ga", 0.493, 0.9995, 0.6354], ["Ga", 0.6665, 0.3334, 0.6376], ["Ga", 0.8324, 0.6676, 0.6373], ["Ga", 0.826, 0.1646, 0.6394], ["N", 0.1632, 0.6633, 0.6222], ["N", 0.3268, 0.9986, 0.6217], ["N", 0.1611, 0.1631, 0.6241], ["N", 0.3383, 0.5045, 0.6241], ["N", 0.4947, 0.8322, 0.6229], ["N", 0.4957, 0.3274, 0.6234], ["N", 0.6665, 0.6721, 0.624], ["N", 0.829, 0.9982, 0.6258], ["N", 0.6627, 0.1659, 0.6229], ["N", 0.8329, 0.5009, 0.6231], ["N", 0.9957, 0.8317, 0.6221], ["N", 0.0007, 0.3335, 0.6276], ["Ga", 0.1665, 0.6657, 0.5787], ["Ga", 0.3326, 0.0002, 0.5782], ["Ga", 0.166, 0.1656, 0.5794], ["Ga", 0.3342, 0.5016, 0.5793], ["Ga", 0.4989, 0.8325, 0.579], ["Ga", 0.4993, 0.3317, 0.579], ["Ga", 0.6672, 0.6681, 0.5791], ["Ga", 0.8328, 0.9996, 0.58], ["Ga", 0.6662, 0.1667, 0.5788], ["Ga", 0.8341, 0.5004, 0.5791], ["Ga", 0.9993, 0.8332, 0.5784], ["Ga", 0.0001, 0.3339, 0.5805], ["N", 0.0, 0.5, 0.5646], ["N", 0.1667, 0.8333, 0.5646], ["N", 0.0, 0.0, 0.5646], ["N", 0.1667, 0.3333, 0.5646], ["N", 0.3333, 0.6667, 0.5646], ["N", 0.3333, 0.1667, 0.5646], ["N", 0.5, 0.5, 0.5646], ["N", 0.6667, 0.8333, 0.5646], ["N", 0.5, 0.0, 0.5646], ["N", 0.6667, 0.3333, 0.5646], ["N", 0.8333, 0.6667, 0.5646], ["N", 0.8333, 0.1667, 0.5646], ["Ga", 0.0, 0.5, 0.5201], ["Ga", 0.1667, 0.8333, 0.5201], ["Ga", 0.0, 0.0, 0.5201], ["Ga", 0.1667, 0.3333, 0.5201], ["Ga", 0.3333, 0.6667, 0.5201], ["Ga", 0.3333, 0.1667, 0.5201], ["Ga", 0.5, 0.5, 0.5201], ["Ga", 0.6667, 0.8333, 0.5201], ["Ga", 0.5, 0.0, 0.5201], ["Ga", 0.6667, 0.3333, 0.5201], ["Ga", 0.8333, 0.6667, 0.5201], ["Ga", 0.8333, 0.1667, 0.5201], ["N", 0.1667, 0.6667, 0.5055], ["N", 0.3333, 1.0, 0.5055], ["N", 0.1667, 0.1667, 0.5055], ["N", 0.3333, 0.5, 0.5055], ["N", 0.5, 0.8333, 0.5055], ["N", 0.5, 0.3333, 0.5055], ["N", 0.6667, 0.6667, 0.5055], ["N", 0.8333, 1.0, 0.5055], ["N", 0.6667, 0.1667, 0.5055], ["N", 0.8333, 0.5, 0.5055], ["N", 0.0, 0.8333, 0.5055], ["N", 1.0, 0.3333, 0.5055], ["Ga", 0.1667, 0.6667, 0.461], ["Ga", 0.3333, 1.0, 0.461], ["Ga", 0.1667, 0.1667, 0.461], ["Ga", 0.3333, 0.5, 0.461], ["Ga", 0.5, 0.8333, 0.461], ["Ga", 0.5, 0.3333, 0.461], ["Ga", 0.6667, 0.6667, 0.461], ["Ga", 0.8333, 1.0, 0.461], ["Ga", 0.6667, 0.1667, 0.461], ["Ga", 0.8333, 0.5, 0.461], ["Ga", 0.0, 0.8333, 0.461], ["Ga", 1.0, 0.3333, 0.461], ["N", 0.0, 0.5, 0.4465], ["N", 0.1667, 0.8333, 0.4465], ["N", 0.0, 0.0, 0.4465], ["N", 0.1667, 0.3333, 0.4465], ["N", 0.3333, 0.6667, 0.4465], ["N", 0.3333, 0.1667, 0.4465], ["N", 0.5, 0.5, 0.4465], ["N", 0.6667, 0.8333, 0.4465], ["N", 0.5, 0.0, 0.4465], ["N", 0.6667, 0.3333, 0.4465], ["N", 0.8333, 0.6667, 0.4465], ["N", 0.8333, 0.1667, 0.4465], ["Ga", 0.0, 0.5, 0.4019], ["Ga", 0.1667, 0.8333, 0.4019], ["Ga", 0.0, 0.0, 0.4019], ["Ga", 0.1667, 0.3333, 0.4019], ["Ga", 0.3333, 0.6667, 0.4019], ["Ga", 0.3333, 0.1667, 0.4019], ["Ga", 0.5, 0.5, 0.4019], ["Ga", 0.6667, 0.8333, 0.4019], ["Ga", 0.5, 0.0, 0.4019], ["Ga", 0.6667, 0.3333, 0.4019], ["Ga", 0.8333, 0.6667, 0.4019], ["Ga", 0.8333, 0.1667, 0.4019], ["N", 0.1667, 0.6667, 0.3874], ["N", 0.3333, 1.0, 0.3874], ["N", 0.1667, 0.1667, 0.3874], ["N", 0.3333, 0.5, 0.3874], ["N", 0.5, 0.8333, 0.3874], ["N", 0.5, 0.3333, 0.3874], ["N", 0.6667, 0.6667, 0.3874], ["N", 0.8333, 1.0, 0.3874], ["N", 0.6667, 0.1667, 0.3874], ["N", 0.8333, 0.5, 0.3874], ["N", 0.0, 0.8333, 0.3874], ["N", 1.0, 0.3333, 0.3874], ["H", 0.3333, 1.0, 0.3642], ["H", 0.1667, 0.1667, 0.3642], ["H", 0.3333, 0.5, 0.3642], ["H", 0.5, 0.8333, 0.3642], ["H", 0.6667, 0.6667, 0.3642], ["H", 0.6667, 0.1667, 0.3642], ["H", 0.8333, 0.5, 0.3642], ["H", 0.0, 0.8333, 0.3642], ["H", 1.0, 0.3333, 0.3642], ["Ga", 0.022, 0.5023, 0.0006], ["Ga", 0.1684, 0.8231, 0.9949], ["Ga", 0.9947, 0.9962, 0.9987], ["Ga", 0.1747, 0.3307, 0.0026], ["Ga", 0.3415, 0.6686, 0.0014], ["Ga", 0.3385, 0.1689, 0.0014], ["Ga", 0.5056, 0.5077, 0.9963], ["Ga", 0.6745, 0.8377, 0.0015], ["Ga", 0.5053, 0.9978, 0.006], ["Ga", 0.6812, 0.3454, 0.0008], ["Ga", 0.8393, 0.6688, 0.0006], ["Ga", 0.8425, 0.1685, 0.9993], ["N", 0.1774, 0.673, 0.0159], ["N", 0.3351, 0.9962, 0.0121], ["N", 0.1672, 0.1585, 0.0151], ["N", 0.3402, 0.501, 0.015], ["N", 0.5069, 0.8354, 0.0171], ["N", 0.5081, 0.3405, 0.0135], ["N", 0.6716, 0.6677, 0.0145], ["N", 0.837, 0.0035, 0.0163], ["N", 0.6719, 0.1702, 0.0131], ["N", 0.8505, 0.5056, 0.0144], ["N", 0.0098, 0.8354, 0.0129], ["N", 0.0053, 0.3303, 0.0158], ["Ga", 0.1678, 0.6682, 0.0593], ["Ga", 0.3313, 0.9981, 0.0587], ["Ga", 0.1655, 0.1646, 0.0592], ["Ga", 0.3349, 0.5004, 0.0591], ["Ga", 0.5007, 0.8323, 0.0607], ["Ga", 0.5012, 0.3357, 0.0585], ["Ga", 0.6667, 0.6661, 0.0588], ["Ga", 0.8341, 0.0006, 0.0595], ["Ga", 0.6688, 0.1682, 0.0593], ["Ga", 0.8366, 0.5016, 0.059], ["Ga", 0.0023, 0.8342, 0.0579], ["Ga", 0.0004, 0.333, 0.0595], ["N", 0.0, 0.5, 0.0736], ["N", 0.1667, 0.8333, 0.0736], ["N", 0.0, 0.0, 0.0736], ["N", 0.1667, 0.3333, 0.0736], ["N", 0.3333, 0.6667, 0.0736], ["N", 0.3333, 0.1667, 0.0736], ["N", 0.5, 0.5, 0.0736], ["N", 0.6667, 0.8333, 0.0736], ["N", 0.5, 0.0, 0.0736], ["N", 0.6667, 0.3333, 0.0736], ["N", 0.8333, 0.6667, 0.0736], ["N", 0.8333, 0.1667, 0.0736], ["Ga", 0.0, 0.5, 0.1182], ["Ga", 0.1667, 0.8333, 0.1182], ["Ga", 0.0, 0.0, 0.1182], ["Ga", 0.1667, 0.3333, 0.1182], ["Ga", 0.3333, 0.6667, 0.1182], ["Ga", 0.3333, 0.1667, 0.1182], ["Ga", 0.5, 0.5, 0.1182], ["Ga", 0.6667, 0.8333, 0.1182], ["Ga", 0.5, 0.0, 0.1182], ["Ga", 0.6667, 0.3333, 0.1182], ["Ga", 0.8333, 0.6667, 0.1182], ["Ga", 0.8333, 0.1667, 0.1182], ["N", 0.1667, 0.6667, 0.1327], ["N", 0.3333, 1.0, 0.1327], ["N", 0.1667, 0.1667, 0.1327], ["N", 0.3333, 0.5, 0.1327], ["N", 0.5, 0.8333, 0.1327], ["N", 0.5, 0.3333, 0.1327], ["N", 0.6667, 0.6667, 0.1327], ["N", 0.8333, 1.0, 0.1327], ["N", 0.6667, 0.1667, 0.1327], ["N", 0.8333, 0.5, 0.1327], ["N", 0.0, 0.8333, 0.1327], ["N", 1.0, 0.3333, 0.1327], ["Ga", 0.1667, 0.6667, 0.1772], ["Ga", 0.3333, 1.0, 0.1772], ["Ga", 0.1667, 0.1667, 0.1772], ["Ga", 0.3333, 0.5, 0.1772], ["Ga", 0.5, 0.8333, 0.1772], ["Ga", 0.5, 0.3333, 0.1772], ["Ga", 0.6667, 0.6667, 0.1772], ["Ga", 0.8333, 1.0, 0.1772], ["Ga", 0.6667, 0.1667, 0.1772], ["Ga", 0.8333, 0.5, 0.1772], ["Ga", 0.0, 0.8333, 0.1772], ["Ga", 1.0, 0.3333, 0.1772], ["N", 0.0, 0.5, 0.1918], ["N", 0.1667, 0.8333, 0.1918], ["N", 0.0, 0.0, 0.1918], ["N", 0.1667, 0.3333, 0.1918], ["N", 0.3333, 0.6667, 0.1918], ["N", 0.3333, 0.1667, 0.1918], ["N", 0.5, 0.5, 0.1918], ["N", 0.6667, 0.8333, 0.1918], ["N", 0.5, 0.0, 0.1918], ["N", 0.6667, 0.3333, 0.1918], ["N", 0.8333, 0.6667, 0.1918], ["N", 0.8333, 0.1667, 0.1918], ["Ga", 0.0, 0.5, 0.2363], ["Ga", 0.1667, 0.8333, 0.2363], ["Ga", 0.0, 0.0, 0.2363], ["Ga", 0.1667, 0.3333, 0.2363], ["Ga", 0.3333, 0.6667, 0.2363], ["Ga", 0.3333, 0.1667, 0.2363], ["Ga", 0.5, 0.5, 0.2363], ["Ga", 0.6667, 0.8333, 0.2363], ["Ga", 0.5, 0.0, 0.2363], ["Ga", 0.6667, 0.3333, 0.2363], ["Ga", 0.8333, 0.6667, 0.2363], ["Ga", 0.8333, 0.1667, 0.2363], ["N", 0.1667, 0.6667, 0.2509], ["N", 0.3333, 1.0, 0.2509], ["N", 0.1667, 0.1667, 0.2509], ["N", 0.3333, 0.5, 0.2509], ["N", 0.5, 0.8333, 0.2509], ["N", 0.5, 0.3333, 0.2509], ["N", 0.6667, 0.6667, 0.2509], ["N", 0.8333, 1.0, 0.2509], ["N", 0.6667, 0.1667, 0.2509], ["N", 0.8333, 0.5, 0.2509], ["N", 0.0, 0.8333, 0.2509], ["N", 1.0, 0.3333, 0.2509], ["H", 0.3333, 1.0, 0.2741], ["H", 0.1667, 0.1667, 0.2741], ["H", 0.3333, 0.5, 0.2741], ["H", 0.5, 0.8333, 0.2741], ["H", 0.6667, 0.6667, 0.2741], ["H", 0.6667, 0.1667, 0.2741], ["H", 0.8333, 0.5, 0.2741], ["H", 0.0, 0.8333, 0.2741], ["H", 1.0, 0.3333, 0.2741], ["O", 0.662, 0.6866, 0.8293], ["Be", 0.4009, 0.0638, 0.8907], ["Be", 0.8187, 0.4471, 0.746], ["O", 0.8417, 0.6701, 0.9585], ["Be", 0.988, 0.0878, 0.7792], ["Be", 0.1459, 0.3345, 0.7824], ["Be", 0.2185, 0.8999, 0.7947], ["N", 0.5281, 0.7123, 0.9076], ["O", 0.0877, 0.8792, 0.7795], ["O", 0.0642, 0.0888, 0.8081], ["Be", 0.0149, 0.4599, 0.7085], ["O", 0.669, 0.8407, 0.7777], ["Ti", 0.5457, 0.6889, 0.7943], ["O", 0.9225, 0.965, 0.7578], ["Be", 0.5653, 0.3642, 0.877], ["Be", 0.3536, 0.2851, 0.7678], ["O", 0.1494, 0.8291, 0.6775], ["N", 0.868, 0.3462, 0.7248], ["N", 0.5151, 0.0989, 0.9183], ["O", 0.5049, 0.8645, 0.8183], ["Be", 0.1429, 0.3259, 0.7016], ["O", 0.8559, 0.1588, 0.958], ["Be", 0.6046, 0.0317, 0.7435], ["O", 0.4726, 0.8932, 0.7273], ["Be", 0.0511, 0.0627, 0.7052], ["Be", 0.0804, 0.2, 0.8337], ["Be", 0.5658, 0.9318, 0.852], ["Be", 0.219, 0.2613, 0.8898], ["Ti", 0.4199, 0.4049, 0.7029], ["O", 0.9472, 0.5665, 0.7649], ["O", 0.2186, 0.9489, 0.8284], ["O", 0.1154, 0.5065, 0.9649], ["O", 0.0143, 0.1828, 0.704], ["O", 0.2928, 0.422, 0.9009], ["Be", 0.4836, 0.9419, 0.7922], ["O", 0.0867, 0.7038, 0.8647], ["Be", 0.3128, 0.8562, 0.7403], ["O", 0.3258, 0.9941, 0.7228], ["O", 0.9281, 0.954, 0.9592], ["Ti", 0.099, 0.7441, 0.9083], ["O", 0.9401, 0.1957, 0.8476], ["O", 0.3486, 0.1857, 0.9594], ["Be", 0.2315, 0.2108, 0.9448], ["O", 0.6843, 0.2711, 0.8203], ["Be", 0.1627, 0.4734, 0.897], ["O", 0.2316, 0.6424, 0.9107], ["Be", 0.7869, 0.9953, 0.9461], ["O", 0.5668, 0.4874, 0.6764], ["Be", 0.1689, 0.6963, 0.6927], ["O", 0.5419, 0.4949, 0.8711], ["O", 0.6541, 0.0924, 0.8639], ["Be", 0.6661, 0.1124, 0.9045], ["O", 0.2298, 0.6555, 0.8212], ["O", 0.7414, 0.0236, 0.7319], ["Be", 0.5577, 0.2521, 0.7384], ["O", 0.8425, 0.666, 0.6796], ["O", 0.5323, 0.3684, 0.9133], ["Be", 0.5843, 0.7124, 0.7093], ["Be", 0.2886, 0.972, 0.6865], ["Be", 0.4509, 0.8332, 0.6915], ["O", 0.7225, 0.3876, 0.8688], ["O", 0.7047, 0.381, 0.9592], ["O", 0.1618, 0.7662, 0.9536], ["O", 0.1867, 0.3055, 0.9615], ["O", 0.0276, 0.5517, 0.6813], ["Be", 0.6177, 0.4661, 0.7554], ["Be", 0.3848, 0.7387, 0.8383], ["O", 0.2541, 0.3445, 0.6783], ["O", 0.3777, 0.7096, 0.961], ["Be", 0.8191, 0.4086, 0.8969], ["O", 0.7321, 0.5278, 0.7274], ["O", 0.9901, 0.9506, 0.6801], ["Be", 0.2412, 0.5071, 0.8336], ["O", 0.373, 0.2215, 0.7977], ["Be", 0.2999, 0.1234, 0.7197], ["Be", 0.9165, 0.8218, 0.9446], ["Be", 0.8024, 0.6798, 0.823], ["O", 0.7101, 0.3599, 0.6785], ["Be", 0.3912, 0.5229, 0.7557], ["Be", 0.7671, 0.8858, 0.749], ["Be", 0.3894, 0.7286, 0.8976], ["Be", 0.5305, 0.5868, 0.8485], ["O", 0.9744, 0.7828, 0.727], ["O", 0.5849, 0.0766, 0.7761], ["Be", 0.7836, 0.4206, 0.8346], ["O", 0.0488, 0.3506, 0.9172], ["O", 0.9059, 0.8369, 0.8287], ["Be", 0.7128, 0.9946, 0.6963], ["Be", 0.1207, 0.3862, 0.9477], ["Be", 0.4699, 0.0242, 0.7098], ["Be", 0.2252, 0.6574, 0.9478], ["Be", 0.8101, 0.694, 0.7207], ["Be", 0.0122, 0.3568, 0.8382], ["O", 0.8057, 0.5533, 0.8149], ["Be", 0.9961, 0.8102, 0.6903], ["O", 0.1782, 0.1442, 0.9135], ["O", 0.5478, 0.5441, 0.7725], ["N", 0.3131, 0.6893, 0.682], ["Ti", 0.4785, 0.5206, 0.911], ["O", 0.9559, 0.4628, 0.8263], ["Be", 0.6406, 0.2289, 0.7887], ["O", 0.0033, 0.8468, 0.9156], ["N", 0.4593, 0.189, 0.862], ["Be", 0.0393, 0.7021, 0.7455], ["O", 0.3736, 0.6403, 0.7743], ["O", 0.2059, 0.2172, 0.8558], ["O", 0.7238, 0.7668, 0.7244], ["O", 0.6, 0.1578, 0.7205], ["N", 0.2365, 0.9352, 0.8919], ["Be", 0.5209, 0.7214, 0.9475], ["Ti", 0.317, 0.1547, 0.8355], ["O", 0.3138, 0.1248, 0.6798], ["O", 0.1328, 0.4781, 0.862], ["Be", 0.1379, 0.9901, 0.9069], ["O", 0.1478, 0.0687, 0.7303], ["Be", 0.9207, 0.5379, 0.7991], ["Be", 0.0401, 0.9276, 0.749], ["N", 0.4358, 0.5683, 0.7184], ["Be", 0.6223, 0.2147, 0.8524], ["Ti", 0.5283, 0.2416, 0.9393], ["N", 0.434, 0.289, 0.7343], ["Be", 0.0936, 0.5874, 0.8454], ["O", 0.7334, 0.0056, 0.9124], ["O", 0.1429, 0.3655, 0.8161], ["Ti", 0.9052, 0.2058, 0.7333], ["O", 0.5071, 0.5556, 0.9554], ["Be", 0.7352, 0.255, 0.6985], ["O", 0.657, 0.8564, 0.961], ["Be", 0.8184, 0.5326, 0.9432], ["Be", 0.6578, 0.866, 0.8954], ["O", 0.2745, 0.3674, 0.7638], ["Be", 0.7757, 0.8415, 0.8396], ["O", 0.442, 0.969, 0.6762], ["O", 0.1475, 0.451, 0.716], ["O", 0.6645, 0.3464, 0.7639], ["O", 0.4248, 0.8218, 0.8692], ["Be", 0.2971, 0.5739, 0.7059], ["Be", 0.722, 0.5029, 0.6903], ["Be", 0.8977, 0.2555, 0.9279], ["O", 0.9076, 0.5497, 0.9149], ["O", 0.3224, 0.8578, 0.7791], ["O", 0.7893, 0.2677, 0.9095], ["O", 0.9945, 0.2288, 0.7697], ["Be", 0.0361, 0.9333, 0.809], ["O", 0.6105, 0.8416, 0.683], ["O", 0.4085, 0.5992, 0.8355], ["Be", 0.1887, 0.862, 0.8591], ["Be", 0.7977, 0.0891, 0.8605], ["Be", 0.2901, 0.7022, 0.7887], ["O", 0.7193, 0.9149, 0.8597], ["O", 0.1749, 0.72, 0.7301], ["O", 0.7655, 0.1363, 0.68]]}, "structure_after_r2scan": {"lattice_angstrom": [[9.567, 5.524, 0.0], [-9.567, 5.524, 0.0], [0.0, 0.0, 43.96]], "sites_fractional": [["Ga", 0.9967, 0.5061, 0.6401], ["Ga", 0.1586, 0.8293, 0.6343], ["Ga", 0.9934, 0.9942, 0.6389], ["Ga", 0.1735, 0.3349, 0.6379], ["Ga", 0.3243, 0.6677, 0.6403], ["Ga", 0.3251, 0.1619, 0.6385], ["Ga", 0.5031, 0.4997, 0.6362], ["Ga", 0.6535, 0.8331, 0.6391], ["Ga", 0.4904, 1.0, 0.6356], ["Ga", 0.6643, 0.3341, 0.6375], ["Ga", 0.8298, 0.6677, 0.6373], ["Ga", 0.823, 0.1647, 0.6398], ["N", 0.1606, 0.6639, 0.6221], ["N", 0.3245, 0.9986, 0.6215], ["N", 0.1588, 0.1632, 0.6238], ["N", 0.3359, 0.5044, 0.6241], ["N", 0.4924, 0.8328, 0.623], ["N", 0.4938, 0.3282, 0.6233], ["N", 0.6642, 0.6725, 0.624], ["N", 0.8261, 0.9985, 0.6258], ["N", 0.6606, 0.1664, 0.6229], ["N", 0.8306, 0.5013, 0.6229], ["N", 0.9931, 0.832, 0.6219], ["N", 0.9984, 0.3334, 0.6276], ["Ga", 0.1663, 0.6659, 0.5787], ["Ga", 0.3324, 0.0002, 0.5782], ["Ga", 0.1657, 0.1658, 0.5794], ["Ga", 0.3339, 0.5016, 0.5795], ["Ga", 0.4987, 0.8326, 0.5791], ["Ga", 0.4991, 0.3318, 0.579], ["Ga", 0.6669, 0.6683, 0.5792], ["Ga", 0.8323, 0.9997, 0.5802], ["Ga", 0.6659, 0.1668, 0.5789], ["Ga", 0.8339, 0.5005, 0.5791], ["Ga", 0.999, 0.8332, 0.5784], ["Ga", 0.9997, 0.3338, 0.5806], ["N", 0.0, 0.5, 0.5646], ["N", 0.1667, 0.8333, 0.5646], ["N", 0.0, 0.0, 0.5646], ["N", 0.1667, 0.3333, 0.5646], ["N", 0.3333, 0.6667, 0.5646], ["N", 0.3333, 0.1667, 0.5646], ["N", 0.5, 0.5, 0.5646], ["N", 0.6667, 0.8333, 0.5646], ["N", 0.5, 0.0, 0.5646], ["N", 0.6667, 0.3333, 0.5646], ["N", 0.8333, 0.6667, 0.5646], ["N", 0.8333, 0.1667, 0.5646], ["Ga", 0.0, 0.5, 0.5201], ["Ga", 0.1667, 0.8333, 0.5201], ["Ga", 0.0, 0.0, 0.5201], ["Ga", 0.1667, 0.3333, 0.5201], ["Ga", 0.3333, 0.6667, 0.5201], ["Ga", 0.3333, 0.1667, 0.5201], ["Ga", 0.5, 0.5, 0.5201], ["Ga", 0.6667, 0.8333, 0.5201], ["Ga", 0.5, 0.0, 0.5201], ["Ga", 0.6667, 0.3333, 0.5201], ["Ga", 0.8333, 0.6667, 0.5201], ["Ga", 0.8333, 0.1667, 0.5201], ["N", 0.1667, 0.6667, 0.5055], ["N", 0.3333, 1.0, 0.5055], ["N", 0.1667, 0.1667, 0.5055], ["N", 0.3333, 0.5, 0.5055], ["N", 0.5, 0.8333, 0.5055], ["N", 0.5, 0.3333, 0.5055], ["N", 0.6667, 0.6667, 0.5055], ["N", 0.8333, 1.0, 0.5055], ["N", 0.6667, 0.1667, 0.5055], ["N", 0.8333, 0.5, 0.5055], ["N", 0.0, 0.8333, 0.5055], ["N", 1.0, 0.3333, 0.5055], ["Ga", 0.1667, 0.6667, 0.461], ["Ga", 0.3333, 1.0, 0.461], ["Ga", 0.1667, 0.1667, 0.461], ["Ga", 0.3333, 0.5, 0.461], ["Ga", 0.5, 0.8333, 0.461], ["Ga", 0.5, 0.3333, 0.461], ["Ga", 0.6667, 0.6667, 0.461], ["Ga", 0.8333, 1.0, 0.461], ["Ga", 0.6667, 0.1667, 0.461], ["Ga", 0.8333, 0.5, 0.461], ["Ga", 0.0, 0.8333, 0.461], ["Ga", 1.0, 0.3333, 0.461], ["N", 0.0, 0.5, 0.4465], ["N", 0.1667, 0.8333, 0.4465], ["N", 0.0, 0.0, 0.4465], ["N", 0.1667, 0.3333, 0.4465], ["N", 0.3333, 0.6667, 0.4465], ["N", 0.3333, 0.1667, 0.4465], ["N", 0.5, 0.5, 0.4465], ["N", 0.6667, 0.8333, 0.4465], ["N", 0.5, 0.0, 0.4465], ["N", 0.6667, 0.3333, 0.4465], ["N", 0.8333, 0.6667, 0.4465], ["N", 0.8333, 0.1667, 0.4465], ["Ga", 0.0, 0.5, 0.4019], ["Ga", 0.1667, 0.8333, 0.4019], ["Ga", 0.0, 0.0, 0.4019], ["Ga", 0.1667, 0.3333, 0.4019], ["Ga", 0.3333, 0.6667, 0.4019], ["Ga", 0.3333, 0.1667, 0.4019], ["Ga", 0.5, 0.5, 0.4019], ["Ga", 0.6667, 0.8333, 0.4019], ["Ga", 0.5, 0.0, 0.4019], ["Ga", 0.6667, 0.3333, 0.4019], ["Ga", 0.8333, 0.6667, 0.4019], ["Ga", 0.8333, 0.1667, 0.4019], ["N", 0.1667, 0.6667, 0.3874], ["N", 0.3333, 1.0, 0.3874], ["N", 0.1667, 0.1667, 0.3874], ["N", 0.3333, 0.5, 0.3874], ["N", 0.5, 0.8333, 0.3874], ["N", 0.5, 0.3333, 0.3874], ["N", 0.6667, 0.6667, 0.3874], ["N", 0.8333, 1.0, 0.3874], ["N", 0.6667, 0.1667, 0.3874], ["N", 0.8333, 0.5, 0.3874], ["N", 0.0, 0.8333, 0.3874], ["N", 1.0, 0.3333, 0.3874], ["H", 0.3333, 1.0, 0.3642], ["H", 0.1667, 0.1667, 0.3642], ["H", 0.3333, 0.5, 0.3642], ["H", 0.5, 0.8333, 0.3642], ["H", 0.6667, 0.6667, 0.3642], ["H", 0.6667, 0.1667, 0.3642], ["H", 0.8333, 0.5, 0.3642], ["H", 0.0, 0.8333, 0.3642], ["H", 1.0, 0.3333, 0.3642], ["Ga", 0.02, 0.5015, 0.0003], ["Ga", 0.1649, 0.8228, 0.9948], ["Ga", 0.0071, 0.9992, 0.002], ["Ga", 0.1699, 0.3281, 0.0018], ["Ga", 0.3385, 0.668, 0.0005], ["Ga", 0.3349, 0.1687, 0.001], ["Ga", 0.5018, 0.5065, 0.996], ["Ga", 0.6729, 0.8359, 0.001], ["Ga", 0.5018, 0.9974, 0.006], ["Ga", 0.6789, 0.3456, 0.0001], ["Ga", 0.8383, 0.6688, 0.0013], ["Ga", 0.8396, 0.1661, 0.9984], ["N", 0.1757, 0.6722, 0.0157], ["N", 0.3321, 0.9958, 0.0124], ["N", 0.1713, 0.1642, 0.0171], ["N", 0.3362, 0.4995, 0.0143], ["N", 0.5066, 0.8352, 0.0165], ["N", 0.5064, 0.3399, 0.0132], ["N", 0.6688, 0.6663, 0.0143], ["N", 0.8394, 0.0017, 0.0148], ["N", 0.6702, 0.1698, 0.0129], ["N", 0.8487, 0.5044, 0.0142], ["N", 0.0077, 0.8313, 0.015], ["N", 0.0006, 0.3279, 0.0154], ["Ga", 0.1678, 0.6682, 0.059], ["Ga", 0.3304, 0.9982, 0.0585], ["Ga", 0.1668, 0.1664, 0.0601], ["Ga", 0.3342, 0.5, 0.0585], ["Ga", 0.5004, 0.8321, 0.0602], ["Ga", 0.5007, 0.3355, 0.0581], ["Ga", 0.6661, 0.6658, 0.0586], ["Ga", 0.8342, 0.0005, 0.0589], ["Ga", 0.6687, 0.1685, 0.0589], ["Ga", 0.8365, 0.5013, 0.0587], ["Ga", 0.0018, 0.8329, 0.0588], ["Ga", 0.9999, 0.3327, 0.0591], ["N", 0.0, 0.5, 0.0736], ["N", 0.1667, 0.8333, 0.0736], ["N", 0.0, 0.0, 0.0736], ["N", 0.1667, 0.3333, 0.0736], ["N", 0.3333, 0.6667, 0.0736], ["N", 0.3333, 0.1667, 0.0736], ["N", 0.5, 0.5, 0.0736], ["N", 0.6667, 0.8333, 0.0736], ["N", 0.5, 0.0, 0.0736], ["N", 0.6667, 0.3333, 0.0736], ["N", 0.8333, 0.6667, 0.0736], ["N", 0.8333, 0.1667, 0.0736], ["Ga", 0.0, 0.5, 0.1182], ["Ga", 0.1667, 0.8333, 0.1182], ["Ga", 0.0, 0.0, 0.1182], ["Ga", 0.1667, 0.3333, 0.1182], ["Ga", 0.3333, 0.6667, 0.1182], ["Ga", 0.3333, 0.1667, 0.1182], ["Ga", 0.5, 0.5, 0.1182], ["Ga", 0.6667, 0.8333, 0.1182], ["Ga", 0.5, 0.0, 0.1182], ["Ga", 0.6667, 0.3333, 0.1182], ["Ga", 0.8333, 0.6667, 0.1182], ["Ga", 0.8333, 0.1667, 0.1182], ["N", 0.1667, 0.6667, 0.1327], ["N", 0.3333, 1.0, 0.1327], ["N", 0.1667, 0.1667, 0.1327], ["N", 0.3333, 0.5, 0.1327], ["N", 0.5, 0.8333, 0.1327], ["N", 0.5, 0.3333, 0.1327], ["N", 0.6667, 0.6667, 0.1327], ["N", 0.8333, 1.0, 0.1327], ["N", 0.6667, 0.1667, 0.1327], ["N", 0.8333, 0.5, 0.1327], ["N", 0.0, 0.8333, 0.1327], ["N", 1.0, 0.3333, 0.1327], ["Ga", 0.1667, 0.6667, 0.1772], ["Ga", 0.3333, 1.0, 0.1772], ["Ga", 0.1667, 0.1667, 0.1772], ["Ga", 0.3333, 0.5, 0.1772], ["Ga", 0.5, 0.8333, 0.1772], ["Ga", 0.5, 0.3333, 0.1772], ["Ga", 0.6667, 0.6667, 0.1772], ["Ga", 0.8333, 1.0, 0.1772], ["Ga", 0.6667, 0.1667, 0.1772], ["Ga", 0.8333, 0.5, 0.1772], ["Ga", 0.0, 0.8333, 0.1772], ["Ga", 1.0, 0.3333, 0.1772], ["N", 0.0, 0.5, 0.1918], ["N", 0.1667, 0.8333, 0.1918], ["N", 0.0, 0.0, 0.1918], ["N", 0.1667, 0.3333, 0.1918], ["N", 0.3333, 0.6667, 0.1918], ["N", 0.3333, 0.1667, 0.1918], ["N", 0.5, 0.5, 0.1918], ["N", 0.6667, 0.8333, 0.1918], ["N", 0.5, 0.0, 0.1918], ["N", 0.6667, 0.3333, 0.1918], ["N", 0.8333, 0.6667, 0.1918], ["N", 0.8333, 0.1667, 0.1918], ["Ga", 0.0, 0.5, 0.2363], ["Ga", 0.1667, 0.8333, 0.2363], ["Ga", 0.0, 0.0, 0.2363], ["Ga", 0.1667, 0.3333, 0.2363], ["Ga", 0.3333, 0.6667, 0.2363], ["Ga", 0.3333, 0.1667, 0.2363], ["Ga", 0.5, 0.5, 0.2363], ["Ga", 0.6667, 0.8333, 0.2363], ["Ga", 0.5, 0.0, 0.2363], ["Ga", 0.6667, 0.3333, 0.2363], ["Ga", 0.8333, 0.6667, 0.2363], ["Ga", 0.8333, 0.1667, 0.2363], ["N", 0.1667, 0.6667, 0.2509], ["N", 0.3333, 1.0, 0.2509], ["N", 0.1667, 0.1667, 0.2509], ["N", 0.3333, 0.5, 0.2509], ["N", 0.5, 0.8333, 0.2509], ["N", 0.5, 0.3333, 0.2509], ["N", 0.6667, 0.6667, 0.2509], ["N", 0.8333, 1.0, 0.2509], ["N", 0.6667, 0.1667, 0.2509], ["N", 0.8333, 0.5, 0.2509], ["N", 0.0, 0.8333, 0.2509], ["N", 1.0, 0.3333, 0.2509], ["H", 0.3333, 1.0, 0.2741], ["H", 0.1667, 0.1667, 0.2741], ["H", 0.3333, 0.5, 0.2741], ["H", 0.5, 0.8333, 0.2741], ["H", 0.6667, 0.6667, 0.2741], ["H", 0.6667, 0.1667, 0.2741], ["H", 0.8333, 0.5, 0.2741], ["H", 0.0, 0.8333, 0.2741], ["H", 1.0, 0.3333, 0.2741], ["O", 0.6451, 0.6883, 0.8304], ["Be", 0.3816, 0.0687, 0.8907], ["Be", 0.8088, 0.4468, 0.7455], ["O", 0.8484, 0.6837, 0.9596], ["Be", 0.9756, 0.0914, 0.7782], ["Be", 0.1357, 0.3372, 0.7819], ["Be", 0.2056, 0.901, 0.7949], ["N", 0.5089, 0.7045, 0.9067], ["O", 0.0745, 0.8828, 0.7801], ["O", 0.0478, 0.0905, 0.8073], ["Be", 0.0073, 0.4616, 0.7085], ["O", 0.6592, 0.843, 0.7782], ["Ti", 0.5332, 0.6905, 0.7945], ["O", 0.9119, 0.9666, 0.7575], ["Be", 0.5462, 0.3652, 0.8766], ["Be", 0.3411, 0.2828, 0.7672], ["O", 0.1418, 0.8278, 0.6772], ["N", 0.8584, 0.3469, 0.7242], ["N", 0.4959, 0.1092, 0.9181], ["O", 0.4873, 0.8646, 0.8177], ["Be", 0.1333, 0.3249, 0.7011], ["O", 0.8237, 0.1485, 0.9564], ["Be", 0.5942, 0.0323, 0.7438], ["O", 0.4638, 0.8933, 0.7272], ["Be", 0.0418, 0.0624, 0.7045], ["Be", 0.0632, 0.2, 0.8333], ["Be", 0.5438, 0.9336, 0.8512], ["Be", 0.1995, 0.2543, 0.8901], ["Ti", 0.4131, 0.4074, 0.703], ["O", 0.9365, 0.5659, 0.7644], ["O", 0.2211, 0.951, 0.8284], ["O", 0.1122, 0.5043, 0.9646], ["O", 0.0044, 0.1818, 0.7026], ["O", 0.2694, 0.4154, 0.9013], ["Be", 0.4659, 0.9429, 0.7919], ["O", 0.0737, 0.7038, 0.8638], ["Be", 0.3016, 0.8547, 0.74], ["O", 0.3153, 0.9925, 0.7223], ["O", 0.0315, 0.9864, 0.9613], ["Ti", 0.0891, 0.7436, 0.907], ["O", 0.92, 0.1964, 0.8459], ["O", 0.3274, 0.1808, 0.9596], ["Be", 0.16, 0.1472, 0.9478], ["O", 0.6655, 0.2761, 0.8195], ["Be", 0.1426, 0.4681, 0.8966], ["O", 0.2148, 0.6395, 0.9103], ["Be", 0.7207, 0.9967, 0.9441], ["O", 0.5602, 0.49, 0.6767], ["Be", 0.1613, 0.6957, 0.6922], ["O", 0.5138, 0.4878, 0.8702], ["O", 0.6314, 0.0946, 0.8619], ["Be", 0.6388, 0.1161, 0.9022], ["O", 0.2134, 0.6551, 0.8203], ["O", 0.7308, 0.0244, 0.732], ["Be", 0.5463, 0.2536, 0.7378], ["O", 0.836, 0.666, 0.6795], ["O", 0.5181, 0.3718, 0.9129], ["Be", 0.5754, 0.7133, 0.7094], ["Be", 0.2796, 0.971, 0.6862], ["Be", 0.4433, 0.8336, 0.6915], ["O", 0.7037, 0.3918, 0.8681], ["O", 0.6911, 0.3881, 0.9588], ["O", 0.1505, 0.7636, 0.9536], ["O", 0.1463, 0.2777, 0.9617], ["O", 0.0205, 0.5511, 0.6809], ["Be", 0.6184, 0.4764, 0.7573], ["Be", 0.3684, 0.7373, 0.8378], ["O", 0.2476, 0.3452, 0.6785], ["O", 0.3715, 0.7132, 0.9602], ["Be", 0.7992, 0.4091, 0.8964], ["O", 0.7235, 0.5308, 0.7276], ["O", 0.9822, 0.9492, 0.6797], ["Be", 0.2244, 0.5058, 0.8332], ["O", 0.36, 0.2193, 0.7968], ["Be", 0.289, 0.1225, 0.7191], ["Be", 0.9478, 0.8363, 0.9464], ["Be", 0.7851, 0.6819, 0.8233], ["O", 0.702, 0.361, 0.6785], ["Be", 0.3814, 0.523, 0.756], ["Be", 0.756, 0.8864, 0.7494], ["Be", 0.3708, 0.7228, 0.8971], ["Be", 0.5111, 0.5876, 0.8489], ["O", 0.9663, 0.7836, 0.727], ["O", 0.5701, 0.0773, 0.776], ["Be", 0.7653, 0.424, 0.834], ["O", 0.0279, 0.347, 0.9172], ["O", 0.8882, 0.8394, 0.8283], ["Be", 0.7033, 0.9944, 0.6966], ["Be", 0.1051, 0.3768, 0.9471], ["Be", 0.4607, 0.0243, 0.7098], ["Be", 0.2152, 0.6567, 0.9475], ["Be", 0.8021, 0.6965, 0.7209], ["Be", 0.9942, 0.3575, 0.8371], ["O", 0.7906, 0.5579, 0.8136], ["Be", 0.9887, 0.8098, 0.6901], ["O", 0.1549, 0.1327, 0.9121], ["O", 0.5391, 0.5466, 0.7729], ["N", 0.3064, 0.6893, 0.6818], ["Ti", 0.4554, 0.5123, 0.9107], ["O", 0.9384, 0.464, 0.8258], ["Be", 0.6237, 0.2297, 0.7882], ["O", 0.9873, 0.8404, 0.9131], ["N", 0.4406, 0.1919, 0.8618], ["Be", 0.0287, 0.6988, 0.7445], ["O", 0.3621, 0.6409, 0.774], ["O", 0.1863, 0.2142, 0.8554], ["O", 0.7145, 0.7675, 0.7248], ["O", 0.5899, 0.1589, 0.7202], ["N", 0.2237, 0.9309, 0.8914], ["Be", 0.5101, 0.7144, 0.9468], ["Ti", 0.3004, 0.1543, 0.8349], ["O", 0.3029, 0.1214, 0.6791], ["O", 0.1156, 0.4768, 0.8614], ["Be", 0.1199, 0.9833, 0.9043], ["O", 0.1372, 0.0679, 0.7298], ["Be", 0.9066, 0.5405, 0.7987], ["Be", 0.0306, 0.929, 0.7489], ["N", 0.4273, 0.5698, 0.7187], ["Be", 0.6016, 0.2181, 0.8513], ["Ti", 0.507, 0.2464, 0.9403], ["N", 0.419, 0.2846, 0.7332], ["Be", 0.0775, 0.5866, 0.8447], ["O", 0.675, 0.9954, 0.9118], ["O", 0.1274, 0.3661, 0.8153], ["Ti", 0.8957, 0.2065, 0.7322], ["O", 0.4955, 0.5549, 0.9553], ["Be", 0.7248, 0.2546, 0.6983], ["O", 0.6558, 0.8521, 0.96], ["Be", 0.8091, 0.5408, 0.9432], ["Be", 0.6268, 0.8613, 0.8937], ["O", 0.2646, 0.368, 0.7637], ["Be", 0.7584, 0.8441, 0.84], ["O", 0.4349, 0.9689, 0.6761], ["O", 0.1379, 0.4492, 0.7157], ["O", 0.653, 0.3479, 0.7633], ["O", 0.4094, 0.8187, 0.869], ["Be", 0.2878, 0.5738, 0.7062], ["Be", 0.7141, 0.5044, 0.6903], ["Be", 0.8766, 0.2544, 0.9268], ["O", 0.8908, 0.5483, 0.9144], ["O", 0.3073, 0.8568, 0.7782], ["O", 0.7712, 0.2659, 0.9074], ["O", 0.985, 0.2323, 0.7683], ["Be", 0.0094, 0.9331, 0.8069], ["O", 0.6036, 0.8421, 0.683], ["O", 0.391, 0.5992, 0.8349], ["Be", 0.1813, 0.861, 0.8581], ["Be", 0.7753, 0.0924, 0.8575], ["Be", 0.2762, 0.7016, 0.7882], ["O", 0.7033, 0.9202, 0.8596], ["O", 0.1646, 0.7173, 0.7294], ["O", 0.7563, 0.1355, 0.68]]}, "definitions": "The barrier for holes is the channel's valence edge less the insulator's, and that for electrons is the insulator's conduction edge less the channel's. By our own rule, the glass's valence edge passes over one filled level for every 20 anions, which in oxides usually puts it 0.2 to 0.7 eV under the highest, and with nitrogen can put it further. Its conduction edge passes over up to as many empty levels that are spread over fewer than ten atoms.", "run_times": ["r²SCAN and HSE06 on the channel's crystal (4 atoms): 11 s on 16 vCPUs (Intel Xeon).", "melt, quench and vibrations of the glass with PET-MAD, 6 runs (145 atoms): 2,854 to 3,184 s each on 4 vCPUs (AMD EPYC).", "r²SCAN relaxation of the glass in the DFT code, 6 runs (145 atoms): 162 to 1,066 s each on 16 vCPUs (Intel Xeon).", "levels of the glass in the DFT code, once with HSE06 and twice with dielectric-dependent PBE0, 6 runs (145 atoms): 240 to 420 s each on 16 vCPUs (Intel Xeon).", "melt and quench of the insulator on the channel with PET-MAD, 10 runs (320 atoms): 1,504 to 1,924 s each on 16 vCPUs (AMD EPYC).", "r²SCAN relaxation of the stack in the DFT code, 10 runs (410 atoms): 298 to 1,055 s each on 16 vCPUs (Intel Xeon)."]}